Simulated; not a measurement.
{"formula": "Ca2LuRuO6", "space_group": "P2_1/c", "property": "lattice thermal conductivity", "of": {"temperature_K": 300}, "method": {"name": "the phonons' Boltzmann equation with three-phonon, four-phonon and isotope scattering but none by spins, and wave-like tunnelling between branches, on forces from r²SCAN", "program": "The DFT code, phono3py 4.13 and FourPhonon 1.3, with our own scripts for the force constants", "known_error": "In our test of r²SCAN near 300 K on 44 crystals that are bonded in three dimensions, it lay typically 13% above single crystals' measured values and 50% above polycrystals', and one in ten was off by a factor of 2. None of those was a metal or a magnet, or held hydrogen."}, "notes": ["The crystal is taken as perfectly ordered, and any mixing of its elements on one kind of site, as in a solid solution, would usually lower the conductivity, and greatly if their masses differ widely.", "The conductivity is a mean over directions, for the perfect lattice as it is at 0 K, whether or not that survives to this temperature.", "The force constants were fitted to the forces in 70 randomly displaced supercells, with Born charges found by perturbation theory with PBEsol+U, on the crystal as relaxed in that, with a U of 3.5 eV on Ru.", "The forces are those of the antiferromagnetic state that was calculated, at 0 K. Heat that the spins carry is left out, and so is their scattering of phonons. That scattering would lower the lattice's part, above all where the spins are disordered. In our test at 300 K, MnF₂, MnO and MnTe, and NiO and Fe₂O₃ with a U, came out at 0.7 to 1.4 times their measured conductivities, but Cr₂O₃ at 3.4 times.", "The strongest bonds set the cubic forces' share, which says little of a loosely held atom.", "The carriers' medians are weighted by the heat that each mode carries, and that of the free path needn't be the product of the other two. These medians follow whichever modes still carry the heat, so more scattering can raise them.", "Branches are counted from the lowest at each wavevector.", "The phonons' mesh has 315 wavevectors, and a listed mode's share of the heat is that of all its equivalent wavevectors together. The modes nearest Γ also stand for the longer waves that the mesh misses, so their shares, and those of the lowest frequencies, depend on the mesh.", "Tunnelling between branches is in the conductivity, and is left out of the shares of the heat and of the medians.", "The heat capacity and the diffusivity too are the vibrations' alone.", "Wavevectors q are in the reciprocal axes of the conventional cell.", "The remaining notes are on the crystal's structure and ground state.", "r²SCAN can choose the wrong magnetic order, or give one to a crystal that really has none."], "caution": "The crystal's structure or ground state is in some doubt; see the notes after the results.", "structure": {"cell": {"a": 5.507, "b": 5.71, "c": 9.599, "beta": 124.59}, "sites": [["Ca", "4e", 0.2649, 0.056, 0.7494], ["Lu", "2a", 0, 0, 0], ["Ru", "2d", 0.5, 0, 0.5], ["O", "4e", 0.1609, 0.0386, 0.2651], ["O", "4e", 0.2659, 0.6888, 0.0523], ["O", "4e", 0.3746, 0.2156, 0.0578]], "relaxed_in": "r²SCAN", "starting_structure": "a calculated one from the Open Quantum Materials Database"}, "values": {"conductivity_W_per_m_K": 4.0, "conductivity_by_axis_W_per_m_K": {"a": 3.9, "b": 3.9, "c": 3.9}, "principal_conductivities_W_per_m_K": [3.8, 3.9, 4.4], "isotopically_pure_conductivity_W_per_m_K": 4.0, "conductivity_in_100_nm_grains_W_per_m_K": 2.8, "frequency_below_which_heat_is_carried_in_100_nm_grains_cm-1": {"50%": 74, "90%": 221}, "percent_of_heat_by_the_lowest_three_branches_in_100_nm_grains": 65, "lattice_thermal_diffusivity_mm2_per_s": 1.5, "isochoric_heat_capacity_MJ_per_m3_K": 2.66, "heat_carriers": {"median_free_path_nm": 48, "median_speed_km_per_s": 3.3, "median_lifetime_ps": 9.2, "percent_of_heat_capacity_that_carries_half_the_heat": 0.38}, "frequency_below_which_heat_is_carried_cm-1": {"50%": 57, "90%": 178}, "percent_of_heat_by_frequency_cm-1": {"0 to 50": 38, "50 to 100": 41, "100 to 150": 9, "150 to 200": 4, "200 to 250": 3, "250 to 300": 1, "over 300": 4}, "percent_of_heat_by_branch": {"1": 25, "2": 24, "3": 26, "4": 3, "5": 3, "6": 3, "7 to 60": 15}, "modes_that_carry_the_most_heat": [{"branch": 3, "at": "q = (1/9, 0, 0)", "equivalent_wavevectors": 2, "frequency_cm-1": 50, "speed_km_per_s": 5.8, "lifetime_ps": 23, "percent_of_heat": 4.0}, {"branch": 3, "at": "q = (0, 0, 1/5)", "equivalent_wavevectors": 2, "frequency_cm-1": 57, "speed_km_per_s": 6.5, "lifetime_ps": 17, "percent_of_heat": 3.8}, {"branch": 3, "at": "q = (0, 1/7, 0)", "equivalent_wavevectors": 2, "frequency_cm-1": 56, "speed_km_per_s": 6.3, "lifetime_ps": 16, "percent_of_heat": 3.7}, {"branch": 3, "at": "q = (1/9, 1/7, −1/5)", "equivalent_wavevectors": 4, "frequency_cm-1": 74, "speed_km_per_s": 5.8, "lifetime_ps": 9.3, "percent_of_heat": 2.9}, {"branch": 1, "at": "q = (1/9, 0, 0)", "equivalent_wavevectors": 2, "frequency_cm-1": 30, "speed_km_per_s": 3.7, "lifetime_ps": 41, "percent_of_heat": 2.9}, {"branch": 3, "at": "q = (1/9, 0, −1/5)", "equivalent_wavevectors": 2, "frequency_cm-1": 48, "speed_km_per_s": 5.9, "lifetime_ps": 17, "percent_of_heat": 2.9}, {"branch": 1, "at": "q = (1/9, 0, −1/5)", "equivalent_wavevectors": 2, "frequency_cm-1": 29, "speed_km_per_s": 3.8, "lifetime_ps": 41, "percent_of_heat": 2.9}, {"branch": 2, "at": "q = (0, 1/7, 0)", "equivalent_wavevectors": 2, "frequency_cm-1": 35, "speed_km_per_s": 4.0, "lifetime_ps": 29, "percent_of_heat": 2.7}], "heat_capacity_weighted_anharmonic_linewidth_percent_of_frequency": 2.2, "cubic_forces_at_classical_thermal_displacements_percent_of_harmonic": 16, "four_phonon_percent_of_heat_carrying_phonons_scattering": 9, "tunnelling_percent_of_conductivity": 11}, "ground_state": {"method": "r²SCAN", "program": "dft", "energy_above_hull_meV_per_atom": 0, "magnetic_order": "antiferromagnetic"}, "notes_on_the_results": {"notes": ["The direction of the lowest principal value lies 27° from c.", "The conductivity would be 9% higher without four-phonon scattering, and unchanged in the relaxation-time approximation.", "Our own correction for the longest sound waves, which phono3py's mesh samples poorly, gives 18% of the conductivity.", "The grains' walls are taken to scatter every phonon. The conductivity in grains includes 0.43 W/(m K) of tunnelling, which was calculated again with the walls' scattering added to the modes' widths.", "Tunnelling isn't calculated again for the mean values without four-phonon scattering and with one isotope of each element, but is held at 0.43 W/(m K).", "By the fitted force constants, the lowest optical mode at Γ is 90 cm⁻¹, moving the atoms mostly along a, with 62% of its kinetic energy on Lu, 14% on O and 13% on Ru; and the lowest mode of the waves that double the cell, at q = (0, 0, 1/2), is 61 cm⁻¹, moving the atoms mostly along a, with 49% of its kinetic energy on Lu, 18% on O, 17% on Ru and 16% on Ca. A mode can be low because its atoms are heavy, so these shares needn't show which atom is held most loosely.", "A separate calculation of its harmonic spectrum, by frozen waves, found no imaginary mode at its own wavevectors.", "The remaining notes are on the crystal's structure and ground state.", "Learned potentials relaxed some other structures of this formula and put them higher, and DFT didn't calculate them, so one may still be lower.", "Without a U, the gap in r²SCAN of a compound with moments on an open d shell can be several times too narrow.", "The ground state leaves out spin–orbit coupling, which is strong on Ru, and can change or remove the moments, and with them the order and any gap."]}, "run_times": {"this_property": ["Drawing of randomly displaced supercells: 2 s on 4 vCPUs (Intel Xeon).", "r²SCAN single point, 74 runs (spin-polarised): from 16 s (60 atoms, 6 k-points) to 83 s (100 atoms, 12 k-points) on 16 vCPUs (AMD EPYC), summing to 48 min.", "PBEsol+U single point (20 atoms, 36 k-points, spin-polarised): 24 s on 4 vCPUs (AMD EPYC).", "PBEsol+U single point (20 atoms, 150 k-points, spin-polarised): 21 s on 16 vCPUs (AMD EPYC).", "PBEsol+U relaxation (20 atoms, 36 k-points, spin-polarised, 5 steps): 8 s on 16 vCPUs (AMD EPYC).", "PBEsol+U single point with band energies, 2 runs (20 atoms, 150 k-points, spin-polarised): 34 s (bands at 84 k-points) and 50 s (bands at 147 k-points) on 16 vCPUs (AMD EPYC).", "PBEsol+U DFPT permittivity and Born charges with their ground state (20 atoms, 96 k-points, further k-points of its own for the field's response, spin-polarised): 3.7 min on 16 vCPUs (AMD EPYC).", "phono3py and FourPhonon, phonon Boltzmann transport with three-phonon scattering and randomly sampled four-phonon processes, after a fit of force constants to given forces (20 atoms, 315 three-phonon q-points): 5.1 min on 16 vCPUs (Intel Xeon).", "Together these used 16 vCPU-hours."]}}